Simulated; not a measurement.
{"formula": "Pt7Ga2Sn", "space_group": "I4/mmm", "property": "Bader charges", "method": {"name": "r²SCAN, with Bader's analysis of the density", "program": "our DFT code", "known_error": "In our tests on over 100 crystals, our DFT code's and VASP's mean charges of an element differed by 0.01 e in the median, and by about 0.3 e at most, in perchlorates, where our DFT code's match a calculation with all the electrons."}, "notes": ["Sites are numbered by element in the order of the structure's list, and are given only where an element's atoms differ by 0.05 e or more.", "A Bader charge is not an oxidation state: in a salt it's usually smaller, and in an alloy it also counts how the atoms share the space.", "Our own script averages the atoms' charges, and gives any maximum of the density on a bond between two like atoms of a non-metal or metalloid to those atoms.", "Electrons between the atoms, as in an electride, count as an atom's unless the density has a maximum there.", "The values leave out spin–orbit coupling."], "values": {"mean_charges_e": {"Pt": -0.44, "Ga": 0.91, "Sn": 1.27}, "charges_of_unlike_sites_e": {"Pt1": -0.41, "Pt2": -0.47, "Pt3": -0.44}, "mean_basin_volumes_Å3": {"Pt": 18.7, "Ga": 9.7, "Sn": 13.5}}, "structure": {"cell": {"a": 4.062, "c": 19.839}, "sites": [["Pt", "2a", 0, 0, 0], ["Pt", "4d", 0, 0.5, 0.25], ["Pt", "8g", 0, 0.5, 0.0996], ["Ga", "4e", 0, 0, 0.1757], ["Sn", "2b", 0, 0, 0.5]], "relaxed_in": "r²SCAN", "starting_structure": "a calculated one from the Alexandria database"}, "ground_state": {"method": "r²SCAN", "program": "our DFT code", "energy_above_hull_meV_per_atom": 42, "magnetic_order": "none"}, "run_times": {"this_property": ["Our DFT code, r²SCAN single point with Bader charges (10 atoms, 576 k-points): 27 s on 4 vCPUs (AMD EPYC)."]}}